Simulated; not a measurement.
{"step": "Ti(N(CH3)2)4* → Ti(CH3NCH2)(N(CH3)2)3* + H*", "covered_by": "Si*, 16 in the cell, or 8.8 a nm²", "face": "C54-TiSi₂(111)", "about": "Part of a network of reactions for the thermal atomic layer deposition of TiSi2 on itself. The slab was cut from the crystal at rev-vdW-DF2's lattice (a = 4.805, b = 8.267, c = 8.541 Å), and is 6.9 Å thick, with its lowest 42% of atoms held and Si outermost. In rev-vdW-DF2 it had the lowest surface energy of 26 endings of 9 low-index faces that aren't polar, each in its smallest cell, at chemical potentials midway between those of the film's equilibria with its two neighbouring solids. In rev-vdW-DF2's tests of this slab with Cl, CO and an adatom, a finer k-mesh than the energies' moved an energy of adsorption by up to 0.01 eV (1.1%), a wider cell (where the site was the same) by 0.006 eV (0.5%), and more held layers by 0.04 eV (3.5%), where the percentages are of those energies' mean size. The film is taken to be this form of the crystal, though it may grow in another, or be amorphous.", "method": "Plane-wave PAW DFT in our DFT code. rev-vdW-DF2 made the structures and vibrations, from starts that learned potentials proposed, and r²SCAN+rVV10, optB88-vdW and RPBE are single points on those structures. optB88-vdW is close kin to rev-vdW-DF2, so their agreement shows little. RPBE has no dispersion, so it binds large fragments too weakly, to the slab and to each other. A star marks what is adsorbed. Energies are electronic, with no zero-point energy unless they say so. PET-MAD ran with D3 dispersion. The slab is Ti32Si64, with its lowest 40 atoms held, in a cell of 1.82 nm² by 27.5 Å, with a dipole correction. Its k-mesh is 2×2 shifted for structures and 2×2 shifted for energies, which are extrapolated from a Gaussian smearing of 0.2 eV. Each energy had a search for lower electronic states. rev-vdW-DF2's also tested for a magnet, and the other methods have spin only where it found one. In a bond or a structure the slab's atoms are marked (s) and the layer's (l), and z is from the slab's highest atom under the layer alone. Atoms count as bonded within 1.22 times the sum of their covalent radii plus 0.1 Å, and hollows of different stacking aren't told apart. Wavenumbers are with the slab held still, so by the reduced mass the stretch of a bond to one of its atoms is too low, by up to about half where that atom is much the lighter. The layer is held still too, so the stretch of a heavy atom's bond to one of its light atoms can be several times too low. The layer serves as the surface. Its atoms stay near their places in the lowest arrangement found in which all touch the slab, and none of the slab's moves by over about 1.8 Å. Each energy is taken against that layer alone. Whatever the equation names is added to the whole layer. Whether such a layer would form, or last at a process's temperature, isn't tested here. Each reactant and product is at its lowest found, in a cell of its own with the whole layer. But Ti(N(CH3)2)4* was sought by landing the free molecule, so a lower form may lie behind a barrier. A path may pass through such a form, and the values still count from the given one.", "the_layer_alone_in_rev-vdW-DF2": {"copies_by_their_bonds": {"Si to 2 Si and 1 Ti": 7, "Si to 4 Si and 2 Ti": 5, "Si to 2 Si and 2 Ti": 2, "Si to 3 Si and 2 Ti": 1, "Si to 1 Si and 1 Ti": 1}, "contacts_of_bonding_length_between_copies": {"Si–Si": 14}, "it_rebuilds_the_face": "It moves atoms of the slab by up to about 1.2 Å."}, "search": "The learned potential PET-MAD began 18 scans and 40 guesses with the bonds half made, and refined the lowest. Another search began from a low pose of Ti(N(CH3)2)4* that DFT had relaxed. DFT tried only the lowest few paths, and a lower one may exist. Moves between sites are taken to be faster than the step.", "known_errors": ["Against 15 barriers of small molecules on Ru, Rh, Ir and NiAl, derived from measurements (three are those of functionals that match molecular beams, one of them RPBE), the mean absolute error was 0.41 eV (46% of the mean size) in rev-vdW-DF2, 0.50 (55%) in r²SCAN+rVV10, 0.35 (39%) in optB88-vdW and 0.16 (18%) in RPBE. On average rev-vdW-DF2 put the 7 from the gas 0.56 eV (77%) too low, the 5 splittings on the surface 0.29 eV (31%) too low and the 3 recombinations 0.28 eV (22%) too high. In rev-vdW-DF2, 29 differences between them of over 0.2 eV (0.87 on average) were 58% off, and 86% had the right sign. So rev-vdW-DF2 missed our pass mark (0.2 eV and 25%, with differences under 50% off and 85% right in sign). RPBE met it. Trends between faces are barely tested. No measured case had a halogen, a precursor or a large ligand, or was on Mo or a silicide.", "In all 26 whole reactions that were checked against tabulated enthalpies (of metal halides, carbonyls and RuO₄), all four methods put the way from the gaseous precursor to the film too far uphill, by a mean 1.6 to 1.9 eV a molecule (47% to 57% of the mean size). Their spread doesn't show this error, and how it's shared among the steps is unknown.", "That check is of clean faces. Among spectators only two values were checked, water's binding among O on Ru and CO's barrier to burning among O on Rh (with 0.44 of a layer, against the measured 0.5), and the mean absolute error was 0.18 eV (20% of the mean size) in rev-vdW-DF2, 0.33 (37%) in r²SCAN+rVV10, 0.18 (21%) in optB88-vdW and 0.27 (30%) in RPBE. These are too few for a pass.", "A lower arrangement may exist. A fragment that is no step's reactant has seldom had such a start.", "Of 161 random states and tops on covered faces, a search twice as long from another seed found one lower by over 0.1 eV for 29 (18%), by 1.12 eV at most, and only a higher one for 25. It found one for 1 of the 2 that had none.", "In 14 random cases with no spin in the narrower cells, VASP's r²SCAN+rVV10 gave the saddles' heights over their two ends within 0.008 eV of this program's on average (1.0% of their mean size), and 0.04 eV at worst."], "outcome": "The top is a saddle that was converged on DFT's forces, with a negative curvature along its mode. DFT relaxations from its two sides gave the structures before and after it. Those could stop at 0.05 eV/Å, so either may be a shelf and no true minimum.", "top_above_the_reactants_eV": {"covered": {"rev-vdW-DF2": 1.11, "r²SCAN+rVV10": 1.18, "optB88-vdW": 1.1, "RPBE": 1.22, "range": "0.12 eV, 10% of their mean size (0.08 eV without RPBE)"}, "clean": {"rev-vdW-DF2": 1.24, "r²SCAN+rVV10": 1.32, "optB88-vdW": 1.25, "RPBE": 1.37}}, "top_above_the_free_molecule_eV": {"covered": {"r²SCAN+rVV10": -0.71, "optB88-vdW": -0.7, "RPBE": 1.39, "signs": "differ, but only by RPBE's"}, "clean": {"rev-vdW-DF2": -0.62, "r²SCAN+rVV10": -0.71, "optB88-vdW": -0.73, "RPBE": 1.74}}, "rise_of_the_top_from_the_clean_face_eV": {"r²SCAN+rVV10": 0.0, "optB88-vdW": 0.03, "RPBE": -0.36, "signs": "differ, but only by RPBE's"}, "rates": {"about": "By transition-state theory, at kT/h over the highest in free energy of the top and the two sides, with no tunnelling, diffusion or count of equivalent paths. Where two fragments meet, a constant is per site, and is to be multiplied by both coverages. The adsorbate's atoms vibrate harmonically on a rigid slab, with imaginary modes and those under 50 cm⁻¹ raised to that, which understates the entropy of what is loosely bound. They leave out the layer's own vibrations and the entropy of its arrangements. The products apart have no energy here, so no rise to them is counted.", "°C": [200, 300, 400], "forward": {"rev-vdW-DF2_zero_point_change_to_the_top_eV": -0.13, "rev-vdW-DF2_prefactor_over_the_top_at_300_°C_per_s": "4.7e+12", "log10_rate_constant_per_s": {"rev-vdW-DF2": [2.2, 4.1, 5.4], "r²SCAN+rVV10": [1.5, 3.5, 4.9], "optB88-vdW": [2.3, 4.2, 5.5], "RPBE": [1.0, 3.1, 4.6], "range": [1.3, 1.1, 0.9], "range_without_RPBE": [0.8, 0.7, 0.6]}}, "from_the_gas": {"about": "Of an ideal gas that is trapped at every collision, and then either leaves or takes this step, on 15 sites a nm².", "collisions_per_site_and_s_at_10_Pa": [5400.0, 4900.0, 4500.0], "log10_chance_per_collision": {"rev-vdW-DF2": [-1.6, -2.6, -3.3], "r²SCAN+rVV10": [-0.3, -1.3, -2.2], "optB88-vdW": [-0.4, -1.4, -2.2], "RPBE": [-22.4, -19.7, -17.9], "range": [22.1, 18.4, 15.7], "range_without_RPBE": [1.3, 1.3, 1.1]}}}, "in_rev-vdW-DF2": {"apart": {"Ti(N(CH3)2)4*": "Ti to 1 Si; N to 1 Si"}, "along_the_path": {"before": {"eV_against_the_top_on_the_structures_mesh": -1.09, "parting_C2–H5_Å": 1.11, "bonded": "Ti to 1 Si; N to 1 Si"}, "top": {"eV_against_the_top_on_the_structures_mesh": 0.0, "parting_C2–H5_Å": 1.89, "bonded": "Ti to 1 Si; H to 1 Si; N to 1 Si"}, "after": {"eV_against_the_top_on_the_structures_mesh": -0.01, "parting_C2–H5_Å": 2.25, "bonded": "Ti to 1 Si; H to 1 Si; N to 1 Si"}}, "at_the_top": {"bonds_to_the_slab_Å": {"Ti1–Si(l)": [2.71], "H5–Si(l)": [1.56], "N33–Si(l)": [1.91]}, "own_bonds_Å": {"Ti1–N6": 2.08, "C2–N6": 1.31, "N6–C7": 1.46, "Ti1–N15": 1.96, "C11–N15": 1.46, "N15–C16": 1.45, "Ti1–N24": 1.89, "C20–N24": 1.45, "N24–C25": 1.45, "Ti1–N33": 2.17, "C29–N33": 1.49, "N33–C34": 1.49}, "bader_charge_e": -0.31, "bader_charges_e": {"Ti1": 1.87, "C2": 0.54, "N6": -1.2, "C7": 0.31, "C11": 0.33, "N15": -1.09, "C16": 0.34, "C20": 0.32, "N24": -1.1, "C25": 0.33, "C29": 0.28, "N33": -1.35, "C34": 0.27}, "work_function_eV": {"the_layer_alone": 4.85, "with_it": 3.44}, "wavenumbers_cm-1": "185i 42 45 48 54 73 80 84 104 114 117 119 130 138 151 173 185 200 214 217 222 227 236 239 249 267 281 300 315 326 340 347 364 443 463 483 536 540 561 580 751 856 883 926 933 942 998 1030 1032 1046 1055 1057 1069 1082 1093 1095 1104 1125 1125 1128 1192 1204 1219 1229 1352 1374 1377 1383 1396 1398 1401 1406 1408 1415 1421 1422 1425 1427 1432 1432 1439 1440 1447 1448 1452 1455 1502 1680 2848 2857 2863 2878 2881 2887 2902 2905 2910 2920 2924 2966 2979 2981 2995 2995 3003 3009 3011 3012 3015 3018 3081", "structure_Å": "Ti1 0.00 0.00 3.97; C2 0.57 2.87 3.30; H3 1.55 2.50 2.98; H4 0.43 3.96 3.33; H5 0.12 3.05 1.47; N6 -0.30 2.05 3.82; C7 -1.58 2.62 4.26; H8 -1.70 2.50 5.34; H9 -1.64 3.69 4.00; H10 -2.41 2.10 3.75; C11 0.66 -0.85 6.77; H12 1.65 -1.29 7.02; H13 0.01 -1.66 6.42; H14 0.25 -0.44 7.71; N15 0.79 0.18 5.75; C16 1.64 1.26 6.24; H17 1.75 2.05 5.49; H18 2.66 0.89 6.50; H19 1.22 1.70 7.16; C20 -1.99 -2.23 3.83; H21 -1.32 -2.55 3.02; H22 -2.06 -3.04 4.58; H23 -2.99 -2.10 3.37; N24 -1.54 -0.99 4.44; C25 -2.46 -0.52 5.46; H26 -2.66 -1.33 6.20; H27 -3.43 -0.22 5.02; H28 -2.04 0.34 6.01; C29 2.98 -0.40 3.57; H30 3.00 0.68 3.38; H31 3.84 -0.85 3.04; H32 3.08 -0.59 4.64; N33 1.71 -0.99 3.08; C34 1.68 -2.43 3.44; H35 2.57 -2.95 3.02; H36 1.68 -2.55 4.53; H37 0.79 -2.92 3.01; Si(l) -0.86 0.20 1.41; Si(l) -0.75 2.31 0.40; Si(l) 1.53 -0.77 1.19"}}, "notes": ["Ti(N(CH3)2)4* is bound differently on the clean face (Ti to 2 Si and 1 Ti; N to 1 Si (×2)), so the two faces' values are of unlike states.", "In RPBE the reactant lies above the free molecule at this structure, so barriers and rates from that state mean little there."], "run_times": ["a search for a fragment's layers with the learned potential PET-MAD (136 atoms): 6,369 s on 16 vCPUs (AMD EPYC).", "anneals by molecular dynamics, and relaxations with a learned potential, and not DFT (112 atoms): 98 s on one shared H100.", "relaxations with a learned potential, and not DFT (112 atoms): 3 s on one shared H100.", "rev-vdW-DF2 relaxation of a slab in our DFT code, 4 runs (112 atoms): 106 to 187 s each on 16 vCPUs (AMD EPYC).", "rev-vdW-DF2 single point on a slab in our DFT code, with a search for lower electronic states, 4 runs (112 to 149 atoms): 40 to 755 s each on 16 vCPUs (AMD EPYC, Intel Xeon).", "a search for a fragment's poses with the learned potential PET-MAD (149 atoms): 2,000 s on 16 vCPUs (AMD EPYC).", "a search for a step's saddles with the learned potential PET-MAD, 2 runs (149 atoms): 1,691 to 2,348 s each on 16 vCPUs (AMD EPYC, Intel Xeon).", "rev-vdW-DF2 search for a saddle and its ends in our DFT code, with the learned potential PET-MAD choosing the steps, 2 runs (149 atoms): 1,526 to 1,705 s each on 16 vCPUs (Intel Xeon).", "r²SCAN+rVV10 single point on a slab in our DFT code, with a search for lower electronic states, 2 runs (112 to 149 atoms): 170 to 175 s each on 16 vCPUs (AMD EPYC).", "optB88-vdW single point on a slab in our DFT code, with a search for lower electronic states, 2 runs (112 to 149 atoms): 55 to 113 s each on 16 vCPUs (AMD EPYC, Intel Xeon).", "RPBE single point on a slab in our DFT code, with a search for lower electronic states, 2 runs (112 to 149 atoms): 42 to 44 s each on 16 vCPUs (AMD EPYC).", "rev-vdW-DF2 force constants of an adsorbate by finite differences in our DFT code, 7 runs (149 atoms): 1,017 to 2,970 s each on 16 vCPUs (AMD EPYC, Intel Xeon)."]}